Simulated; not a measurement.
{"formula": "MnBO3", "space_group": "R-3", "property": "band gap", "method": {"name": "HSE06, without phonons or spin–orbit coupling", "program": "dft", "known_error": "In our tests on 44 magnetic insulators of 3d metals, HSE06 missed the measured gap, mostly an edge of absorption, by 0.7 eV on average, and was usually too wide."}, "notes": ["The least direct gap is taken within one spin.", "HSE06's band edges were sought on its k-mesh, at points where the ground state's bands lie at or near their edges, and where its own levels pointed to a narrower gap. So a place that symmetry doesn't fix is usually taken from those bands, and is only rough.", "Coordinates of k are in the reciprocal axes of the conventional cell.", "The remaining notes are on the crystal's structure and ground state.", "r²SCAN+U can choose the wrong magnetic order, or give one to a crystal that really has none."], "values": {"band_gap_eV": 1.74, "gap_type": "indirect", "valence_top_at": "zone-boundary point k = (0.5, 0, 0.5)", "conduction_bottom_at": "near k = (0.4, −0.2, 0.84)", "least_direct_gap_eV": 1.79, "least_direct_gap_at": "zone-boundary point k = (0.5, 0, 0.5)", "sizes_of_the_largest_moments_within_atomic_spheres_μB": {"Mn": 4.24}}, "structure": {"cell": {"a": 4.635, "c": 14.778}, "sites": [["Mn", "3a", 0, 0, 0], ["Mn", "3b", 0, 0, 0.5], ["B", "6c", 0, 0, 0.2407], ["O", "18f", 0.0238, 0.308, 0.2434]], "relaxed_in": "r²SCAN+U (U = 1.7 eV on Mn)", "starting_structure": "a calculated one from the Open Quantum Materials Database"}, "ground_state": {"method": "r²SCAN+U", "program": "dft", "energy_above_hull_meV_per_atom": 14, "band_gap_eV": 0.92, "magnetic_order": "ferromagnetic"}, "notes_on_the_results": {"notes": ["Both edges belong to the majority spin.", "The remaining notes are on the crystal's structure and ground state.", "The crystal lies 14 meV per atom above another structure of this formula, one from the Materials Project in space group C2/c."]}, "run_times": {"this_property": ["HSE06 single point with band energies (10 atoms, 81 k-points, bands at 6 k-points, spin-polarised): 19 s on 16 vCPUs (AMD EPYC)."]}}